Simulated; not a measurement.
{"formula": "Mg4Ta2O9", "space_group": "P-3c1", "property": "point defect", "of": {"defect": "Li on Mg's site", "site": ["Mg", "4d", "1/3", "2/3", 0.3094]}, "method": {"name": "HSE06 supercell at one k-point, with the atoms relaxed from where r²SCAN left them after a search in PBEsol, and corrected for its size, with r²SCAN's changes of energy in a larger supercell of 270 atoms", "program": "VASP 6.6.1, with our DFT code for the band gap and the permittivities, and pydefect 0.10.1 for the correction", "known_error": "Only two deep acceptors' levels were checked, which were 0.06 and 0.13 eV deeper than measured; it binds localised holes less deeply than our study in r²SCAN, by up to 2 eV in the widest gaps; those tests had no larger supercell and no relaxation in the hybrid."}, "notes": ["This Li has no valence electron left to give once the defect's charge is −1, so at +1 the further holes are on the host's atoms. Only the nearest neighbours are listed, so longer bonds may be left out. An element's sites are numbered in the order in which the structure lists them.", "In such a compound of Ta, HSE06's gap may be too wide as well as too narrow, and the levels' depths err with it.", "The remaining notes are on the crystal's structure and ground state.", "In a wide-gap oxide of Ti, V, Nb, Ta, Mo or W, the gap in r²SCAN is typically 0 to 15% below the measured edge of absorption, by our tests."], "caution": "Some of these results are doubtful; see the notes after them.", "values": {"host_band_gap_eV": 6.04, "stable_charges": [1, -1], "further_charges_may_be_stable": true, "transition_levels": [{"charges": "+1/-1", "above_valence_band_eV": 0.91, "below_conduction_band_eV": 5.13}]}, "structure": {"cell": {"a": 5.156, "c": 14.03}, "sites": [["Mg", "4d", "1/3", "2/3", 0.0162], ["Mg", "4d", "1/3", "2/3", 0.3094], ["Ta", "4c", 0, 0, 0.1426], ["O", "6f", 0.2885, 0, 0.25], ["O", "12g", 0.0287, 0.3467, 0.9153]], "relaxed_in": "r²SCAN", "starting_structure": "a measured one from the Crystallography Open Database"}, "ground_state": {"method": "r²SCAN", "program": "our DFT code", "energy_above_hull_meV_per_atom": 0, "magnetic_order": "none"}, "notes_on_the_results": {"notes": ["Charges from +3 to −1 were calculated, in a supercell of 120 atoms whose images lie 10.3 Å apart. There, at one mean-value k-point, away from Γ, VASP relaxed 45 defect structures with PBEsol, and then, with r²SCAN, the best at each charge that the defect held. A relaxation stops, often at its first step in the second functional, once it is predicted to gain under 4 meV more in the first or 8 meV in the second, and that gain is counted. One that runs out of steps may have up to 50 meV left. The size correction (after Kumagai and Oba) uses a static permittivity of 11.4 to 12.9 by axis. Each of two sites of Mg had its own search through the charges. The numbers here are for the site Mg2, on which the defect costs least in r²SCAN, to within 0.05 eV, at a charge of 0.", "VASP then relaxed the perfect cell and five of the defect's structures in HSE06, on the same lattice. The perfect cell's atoms moved by up to 0.01 Å, which gained 0.09 eV, and the defect's structures were given the same moves beforehand. The valence-band top is the perfect cell's highest level, moved by r²SCAN's step from its k-point to the true top. The gap of 6.04 eV is HSE06's by our DFT code on r²SCAN's structure, plus the 0.09 eV by which relaxing widened it at the cell's k-point. These values leave out spin–orbit coupling, which narrows the ground state's gap by 0.06 eV.", "With r²SCAN, VASP also relaxed the states that are stable or nearly so in a larger supercell, of 270 atoms whose images lie 15.5 Å apart, and corrected them likewise. That changed their energies by 0.00 eV at +2, +0.03 eV at +1, +0.08 eV at 0 and −0.02 eV at −1. HSE06 wasn't run in that cell, and its energies at those charges are given the same changes. A still larger cell might move a level by up to as much again, either way.", "As the Fermi level rises through the gap, the defect's charge goes from +1 to −1. (+1/−1) lies 0.91 eV above the valence-band top and 5.13 eV below the conduction-band bottom. It takes more than one electron at once, but there the charge 0 lies 0.03 eV higher, so near that a negative U isn't shown.", "Counting from the valence-band top, the study from r²SCAN's energies, in HSE06's gap of 5.95 eV on r²SCAN's structure, has (+1/0) unsettled at 0.22 eV; (0/−1) at 1.44 eV. That study's energy at a charge of 0 isn't plain r²SCAN's, whose self-interaction tends to spread a carrier. The trapped hole's energy is taken from its orbital, as calculated in the same structure without that carrier.", "At a charge of −1, it has 6 O at 1.98 to 2.42 Å, where Mg had 6 O at 2.03 to 2.20 Å. At a charge of +1, it has 5 O at 1.91 to 2.20 Å, where Mg had 6 O at 2.03 to 2.20 Å (of which 1 O is now 2.63 Å away), and lies 0.3 Å off the site, and one O atom has moved 1.1 Å off its site, and two O have formed a bond of 1.47 Å.", "The defect's own relaxation in HSE06 gained 0.12 eV at +2, 0.05 eV at +1, 0.01 eV at 0 and 0.01 eV at −1. With self-interaction taken out, the study in r²SCAN traps a hole 1.44 eV from the valence-band top, at a charge of 0. Methods can differ by half an eV or more on such a carrier, even on one structure.", "The following capture's numbers are only for information, and aren't settled, since one of its two states isn't counted as stable. At a charge of 0 the defect can capture an electron from the conduction-band bottom, which frees 5.16 eV. The atoms then move, by 2.6 amu^½ Å in mass-weighted distance, and give 1.65 eV to phonons, so the emission peaks at 3.51 eV. Of that relaxation, 0.34 eV is the correction for the cell's size, mostly for the ions' polarisation beyond it. The motion and its forces are only those within the cell. By the forces that set off that motion, the phonons' mean energy is 61 meV, and so the Huang–Rhys factor is 27. That makes the band 0.75 eV wide at half its height in the cold, and 0.82 eV at 300 K. The two states' parabolas cross 1.9 eV up, which is the classical barrier to capture without light. Any error in HSE06's gap passes into these energies. This capture is at the level (0/−1), 0.88 eV above the valence-band top and 5.16 eV below the conduction-band bottom. That isn't among the levels above, since the state at a charge of 0 misses being stable by 0.03 eV where it comes nearest. In that state, with one unpaired electron and 88% of the atoms' spin on two O, it has 6 O at 1.99 to 2.34 Å, where Mg had 6 O at 2.03 to 2.20 Å.", "The levels on the other site are only for information, and are from r²SCAN's energies in the first supercell, counted from HSE06's valence-band top. On Mg1 it costs 0.04 eV more in mid-gap, and has (+1/0) unsettled at 0.46 eV; (0/−1) at 1.19 eV."]}, "run_times": {"this_property": ["Our DFT code, HSE06 single point with band energies (30 atoms, 36 k-points, bands at 3 k-points): 1.7 min on 16 vCPUs (AMD EPYC).", "Our DFT code, r²SCAN single point with band energies (30 atoms, 72 k-points, bands at 4 k-points): 19 s on 4 vCPUs (Intel Xeon 6975P-C).", "Our DFT code, r²SCAN DFPT Γ-point phonons, permittivity and Born charges with their ground state (30 atoms, 36 k-points, further k-points of its own for the field's response): 61 s on 16 vCPUs (AMD EPYC).", "pydefect, finite-size charge corrections, 66 runs: 2 to 5 s each on 4 vCPUs (AMD EPYC), summing to 2.8 min.", "Its runs, timed or not, include those on the perfect crystal, and the semilocal search for the defect's structures."]}}